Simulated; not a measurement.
{"subject": "A step of wet etching: the Si–N bond of Si(NHSiH₃)₃–NH₂, attacked in water by HF with H₃PO₄, with 3 further water molecules", "context": "The cluster is a free molecule that stands for one site of silicon nitride, with no lattice to hold it. The etchant is met in hot phosphoric acid with a fluoride. Clusters and etchants are crossed systematically, so this needn't be a workable etch, and one step's rate isn't a film's etch rate.", "cluster_smiles": "[SiH3]N[Si:1](N[SiH3])(N[SiH3])[NH2:2]", "etchant_smiles": "[FH:3].OP(O)(O)=O", "numbered_atoms": "1 is the centre, 2 leaves it, and 3 or an atom like it attacks. Protons on N, O, S and halogens are free to move, so the names are of the starting forms.", "total_charge": 0, "method": {"search": "A learned potential (OrbMol-v2), with a correction for the solvent that we fitted to DFT, searched at random for the complexes, intermediates and saddles, with protons passing directly or by way of the other molecules. It kept only paths on which the named etchant breaks the named bond, though a water may bind the centre too, and which leave the cluster's other bonds whole. So an attack by another of the molecules, on another bond or on a capping group may be faster. Most of that search ran on a quicker network that we taught to copy the potential, which then refined the lowest. All structures are closed shells, so no path by way of radicals, or of the solid's own electrons and holes, was searched.", "structures_and_vibrations": "B3LYP-D4 in PySCF, in a C-PCM continuum of water with SMD's radii (but at least 2 Å for metals), then converged the lowest candidates, followed each saddle downhill to both its ends by relaxations in short steps, and gave the vibrations, by differences of its forces. Its basis is def2-SVP on H to F, and def2-TZVP on heavier atoms without the main groups' f functions, with diffuse functions on N, chalcogens and halogens. Every structure, vibration and energy here is from DFT or beyond. ", "energies": "Final energies are single points by PySCF, in the def2-TZVPD basis with density fitting, in SMD's continuum of water at 25 °C, with SMD18's radii for Br and I and at least 2 Å for each metal. Elements past Kr have def2's scalar-relativistic core potentials, and there is no other relativity, no spin–orbit coupling and no counterpoise correction. The second continuum is C-PCM, with 1.2 times the van der Waals radii (1.32 Å for H, and at least 2.4 Å for metals) and no surface tensions. The values in a vacuum are on the same structures. There most ions with two or more negative charges don't bind their last electrons, which only the basis holds in. CCSD(T) is a composite estimate of its basis limit in a vacuum, with ωB97M-V's solvation energy added: Hartree–Fock in quadruple zeta, MP2's correlation extrapolated from triple and quadruple zeta (both by PySCF), and Psi4's DLPNO-CCSD(T) less its local MP2 in triple zeta, with its normal cut-offs, but for a tight one on pairs and looser ones on triples. The bases are jun-cc-pV(n+d)Z for H, B to F and Al to Cl, cc-pwCVnZ for the d block, and aug-cc-pwCVnZ less its highest diffuse shell for the heavier p block, with core potentials from Cu on. The d block's outer cores and the heavier p block's d shells are correlated, and other cores are frozen. On 14 small reactions of ours, the local approximation was 0.014 eV (0.6% of their mean size) from canonical CCSD(T) on average, and at most 0.04 eV (3%), and bound every complex a little too weakly.", "charges_and_bond_orders": "Charges, Wiberg's bond orders (both in intrinsic atomic orbitals) and frontier levels are ωB97M-V's in SMD. Atoms are numbered by their lines in that point's own structure, and angles are in degrees.", "free_energies": "A free energy adds to each method's energy the zero-point and thermal terms of a rigid rotor and harmonic oscillator, with Grimme's free-rotor entropy for soft modes, at 1 mol/L. Each state is the lowest arrangement that was found for it, with no symmetry number or entropy of conformers, so values are for one bond. Changes of conformer and of hydrogen bonds, the moves of protons away from an intermediate's centre or within the reactants' and products' complexes, and a metal's uptake of water are all taken to be fast.", "barriers_and_rates": "The barrier is the largest rise in free energy along the path, from the separate reactants, their complex, or any intermediate that is reached before that rise's top. B3LYP-D4, with estimated thermal terms, judges which minima off the path are so reached. But where such a minimum seemed deep enough to raise the barrier, and its way in lay within about 30 kJ/mol of that top, ωB97M-V at 25 °C settles it for all methods. Every method's barrier is along the path that is lowest by ωB97M-V, which needn't be its own lowest. Rates are Eyring's, with no tunnelling or recrossing. The continuum is that of pure water at 25 °C at every temperature, which is a rough stand-in for a hot or concentrated bath, and its own entropy is counted in the energy. Bringing molecules together costs a gas's entropy here, so a barrier from the separate reactants probably grows too fast with temperature, by roughly 15 kJ/mol in 100 K, and these rates give no reliable activation energy."}, "known_errors": "These calculations missed their check against measurements, in every method. On 31 measured rates of molecules in water, ωB97M-V's barriers are 13 kJ/mol (17%) off on average, which is over a hundredfold in rate. It orders 49 of 53 clearly different pairs of molecules' rates rightly, but its differences are about as far off as the measured ones are large. Against 19 etch rates of Si, Ge and their compounds, each taken as one site's barrier, it's 27 kJ/mol (30%) off, and orders only 16 of 21 clear pairs rightly, so it doesn't predict selectivities. Its 22 activation energies are 30 kJ/mol (51%) too low on average. No molecule tested an oxidation, fluoride's attack on Si, or any bond of Si or Ge but Si–O, and nothing tested HfO₂, ZrO₂, a low-k film or any III–V compound but AlN. For Si–N bonds, ωB97M-V's barriers are 38 kJ/mol (40%) too low on average against six etch rates of silicon nitride, and they wrongly make it faster than silica in dilute HF. In our own tests, three new searches in place of the one, with an earlier and less thorough way of following them up, moved 102 barriers by 4 kJ/mol (6%) on average, 13 of them by over 10, and by at most 26. Converging and vibrating the structures again in a triple-zeta basis on every atom moved 21 smaller cases' barriers by 1.2 kJ/mol (1.4%) on average, and by at most 4. The forces leave out the grid's response. Adding it, on a finer grid, moved 34 structures' free energies by 0.3 kJ/mol on average (0.4% of a typical barrier), and by at most 3.", "separate_reactants": {"about": "The zero of every level is the cluster alone at 1 mol/L, and the etchant together with its waters at 1 mol/L, each in the continuum. That leaves out the coming together of HF and H₃PO₄ from a dilute bath, whose free energy is +3 kJ/mol by ωB97M-V at 1 mol/L, from three waters round each.", "cluster": {"centre": "Si2", "centre's_charge": 1.76, "centre's_neighbours": [{"atoms": "Si2–N1", "group": "NH₂, which leaves", "length_ang": 1.716, "bond_order": 0.82, "charge": -1.05, "hydrogen_bonds_accepted": 0}, {"atoms": "Si2–N3", "group": "NH(Si)", "length_ang": 1.729, "bond_order": 0.73, "charge": -1.2, "hydrogen_bonds_accepted": 0, "angle_from_the_leaving_atom": 116}, {"atoms": "Si2–N5", "group": "NH(Si)", "length_ang": 1.72, "bond_order": 0.76, "charge": -1.19, "hydrogen_bonds_accepted": 0, "angle_from_the_leaving_atom": 109}, {"atoms": "Si2–N7", "group": "NH(Si)", "length_ang": 1.724, "bond_order": 0.75, "charge": -1.2, "hydrogen_bonds_accepted": 0, "angle_from_the_leaving_atom": 110}], "highest_filled_eV": -9.426, "lowest_empty_eV": 0.859}, "etchant_with_its_waters": {"molecules": "H₃PO₄ + HF + 3 H₂O", "highest_filled_eV": -11.449}}, "mechanism": "associative: the centre takes a new group, and the bond breaks afterwards", "lowest_path_found": [{"point": "the reactants' complex", "molecules": "Si₄H₁₅N₄⁺ + H₂PO₄⁻ + HF + 3 H₂O", "free_energy_at_25_C_kJ_per_mol": {"ωB97M-V": -7.9, "PBE0-D3(BJ)": -18.7, "r²SCAN-D4": -14.9, "LC-ωPBE-D3(BJ)": -16.2, "ωB97M-V in C-PCM": 0.0}, "energy_without_thermal_terms_by_ωB97M-V_kJ_per_mol": -73.6, "centre": "Si3", "centre's_charge": 1.77, "centre's_neighbours": [{"atoms": "Si3–N8", "group": "NH₃, which leaves", "length_ang": 1.827, "bond_order": 0.57, "charge": -0.8, "hydrogen_bonds_accepted": 0}, {"atoms": "Si3–N2", "group": "NH(Si)", "length_ang": 1.7, "bond_order": 0.82, "charge": -1.18, "hydrogen_bonds_accepted": 0, "angle_from_the_leaving_atom": 106}, {"atoms": "Si3–N4", "group": "NH(Si)", "length_ang": 1.698, "bond_order": 0.82, "charge": -1.19, "hydrogen_bonds_accepted": 0, "angle_from_the_leaving_atom": 107}, {"atoms": "Si3–N6", "group": "NH(Si)", "length_ang": 1.705, "bond_order": 0.81, "charge": -1.18, "hydrogen_bonds_accepted": 1, "angle_from_the_leaving_atom": 106}]}, {"point": "saddle 1", "what": "Between the two ends of its descents, Si3–O14 forms.", "unstable_mode_per_cm": "64i", "that_mode_mostly_changes": ["Si3–O14"], "free_energy_at_25_C_kJ_per_mol": {"ωB97M-V": 9.7, "PBE0-D3(BJ)": 10.8, "r²SCAN-D4": 11.2, "LC-ωPBE-D3(BJ)": 4.0, "ωB97M-V in C-PCM": 17.1}, "energy_without_thermal_terms_by_ωB97M-V_kJ_per_mol": -67.9, "centre": "Si3", "centre's_charge": 1.74, "centre's_neighbours": [{"atoms": "Si3–N8", "group": "NH₃, which leaves", "length_ang": 1.921, "bond_order": 0.48, "charge": -0.76, "hydrogen_bonds_accepted": 0}, {"atoms": "Si3–N2", "group": "NH(Si)", "length_ang": 1.707, "bond_order": 0.84, "charge": -1.16, "hydrogen_bonds_accepted": 0, "angle_from_the_leaving_atom": 95}, {"atoms": "Si3–N4", "group": "NH(Si)", "length_ang": 1.707, "bond_order": 0.81, "charge": -1.19, "hydrogen_bonds_accepted": 0, "angle_from_the_leaving_atom": 98}, {"atoms": "Si3–N6", "group": "NH(Si)", "length_ang": 1.711, "bond_order": 0.78, "charge": -1.19, "hydrogen_bonds_accepted": 0, "angle_from_the_leaving_atom": 97}, {"atoms": "Si3–O14", "group": "O(P)", "length_ang": 2.409, "bond_order": 0.16, "charge": -0.99, "hydrogen_bonds_accepted": 1, "angle_from_the_leaving_atom": 174}]}, {"point": "intermediate 1", "what": "an adduct", "molecules": "Si₄H₁₇PN₄O₄ + HF + 3 H₂O", "free_energy_at_25_C_kJ_per_mol": {"ωB97M-V": -10.0, "PBE0-D3(BJ)": -12.5, "r²SCAN-D4": -12.9, "LC-ωPBE-D3(BJ)": -17.2, "ωB97M-V in C-PCM": -2.0}, "energy_without_thermal_terms_by_ωB97M-V_kJ_per_mol": -92.8, "centre": "Si3", "centre's_charge": 1.71, "centre's_neighbours": [{"atoms": "Si3–N8", "group": "NH₃, which leaves", "length_ang": 2.078, "bond_order": 0.38, "charge": -0.77, "hydrogen_bonds_accepted": 0}, {"atoms": "Si3–N2", "group": "NH(Si)", "length_ang": 1.727, "bond_order": 0.8, "charge": -1.16, "hydrogen_bonds_accepted": 0, "angle_from_the_leaving_atom": 87}, {"atoms": "Si3–N4", "group": "NH(Si)", "length_ang": 1.734, "bond_order": 0.77, "charge": -1.17, "hydrogen_bonds_accepted": 0, "angle_from_the_leaving_atom": 89}, {"atoms": "Si3–N6", "group": "NH(Si)", "length_ang": 1.767, "bond_order": 0.69, "charge": -1.16, "hydrogen_bonds_accepted": 1, "angle_from_the_leaving_atom": 88}, {"atoms": "Si3–O14", "group": "O(P)", "length_ang": 1.813, "bond_order": 0.47, "charge": -0.97, "hydrogen_bonds_accepted": 0, "angle_from_the_leaving_atom": 176}]}, {"point": "saddle 2", "what": "Between the two ends of its descents, H34 moves from O12 to N4.", "unstable_mode_per_cm": "658i", "that_mode_mostly_changes": ["N4–H34", "O12–H34"], "free_energy_at_25_C_kJ_per_mol": {"ωB97M-V": -3.8, "PBE0-D3(BJ)": -9.3, "r²SCAN-D4": -10.9, "LC-ωPBE-D3(BJ)": -14.8, "ωB97M-V in C-PCM": 5.8}, "energy_without_thermal_terms_by_ωB97M-V_kJ_per_mol": -74.8, "centre": "Si3", "centre's_charge": 1.7, "centre's_neighbours": [{"atoms": "Si3–N8", "group": "NH₃, which leaves", "length_ang": 2.012, "bond_order": 0.43, "charge": -0.77, "hydrogen_bonds_accepted": 0}, {"atoms": "Si3–N2", "group": "NH(Si)", "length_ang": 1.725, "bond_order": 0.79, "charge": -1.17, "hydrogen_bonds_accepted": 0, "angle_from_the_leaving_atom": 90}, {"atoms": "Si3–N4", "group": "NH(Si)", "length_ang": 1.803, "bond_order": 0.63, "charge": -1.1, "hydrogen_bonds_accepted": 1, "angle_from_the_leaving_atom": 88}, {"atoms": "Si3–N6", "group": "NH(Si)", "length_ang": 1.726, "bond_order": 0.8, "charge": -1.16, "hydrogen_bonds_accepted": 0, "angle_from_the_leaving_atom": 89}, {"atoms": "Si3–O14", "group": "O(P)", "length_ang": 1.83, "bond_order": 0.46, "charge": -0.97, "hydrogen_bonds_accepted": 0, "angle_from_the_leaving_atom": 179}], "other_changing_bonds": [{"atoms": "N4–H34", "length_ang": 1.386, "bond_order": 0.33}, {"atoms": "O12–H34", "length_ang": 1.139, "bond_order": 0.5}]}, {"point": "intermediate 2", "what": "an adduct", "molecules": "Si₄H₁₇PN₄O₄ + HF + 3 H₂O", "free_energy_at_25_C_kJ_per_mol": {"ωB97M-V": -25.4, "PBE0-D3(BJ)": -30.1, "r²SCAN-D4": -30.5, "LC-ωPBE-D3(BJ)": -37.0, "ωB97M-V in C-PCM": -12.5}, "energy_without_thermal_terms_by_ωB97M-V_kJ_per_mol": -113.8, "centre": "Si3", "centre's_charge": 1.71, "centre's_neighbours": [{"atoms": "Si3–N8", "group": "NH₃, which leaves", "length_ang": 2.024, "bond_order": 0.42, "charge": -0.77, "hydrogen_bonds_accepted": 0}, {"atoms": "Si3–N2", "group": "NH(Si)", "length_ang": 1.72, "bond_order": 0.8, "charge": -1.17, "hydrogen_bonds_accepted": 0, "angle_from_the_leaving_atom": 89}, {"atoms": "Si3–N4", "group": "NH₂(Si)", "length_ang": 1.862, "bond_order": 0.54, "charge": -0.96, "hydrogen_bonds_accepted": 0, "angle_from_the_leaving_atom": 85}, {"atoms": "Si3–N6", "group": "NH(Si)", "length_ang": 1.717, "bond_order": 0.82, "charge": -1.16, "hydrogen_bonds_accepted": 0, "angle_from_the_leaving_atom": 88}, {"atoms": "Si3–O14", "group": "O(P)", "length_ang": 1.768, "bond_order": 0.52, "charge": -0.98, "hydrogen_bonds_accepted": 0, "angle_from_the_leaving_atom": 177}]}, {"point": "saddle 3", "what": "Between the two ends of its descents, Si3–F9 forms, H35 moves from F9 to O17 and H39 moves from O17 to O12.", "unstable_mode_per_cm": "36i", "that_mode_mostly_changes": ["Si3–F9"], "free_energy_at_25_C_kJ_per_mol": {"ωB97M-V": 14.2, "PBE0-D3(BJ)": 13.7, "r²SCAN-D4": 7.2, "LC-ωPBE-D3(BJ)": 6.3, "ωB97M-V in C-PCM": 33.5}, "energy_without_thermal_terms_by_ωB97M-V_kJ_per_mol": -76.7, "centre": "Si3", "centre's_charge": 1.73, "centre's_neighbours": [{"atoms": "Si3–N8", "group": "NH₃, which leaves", "length_ang": 1.965, "bond_order": 0.45, "charge": -0.74, "hydrogen_bonds_accepted": 0}, {"atoms": "Si3–N2", "group": "NH(Si)", "length_ang": 1.73, "bond_order": 0.74, "charge": -1.18, "hydrogen_bonds_accepted": 0, "angle_from_the_leaving_atom": 101}, {"atoms": "Si3–N4", "group": "NH₂(Si)", "length_ang": 1.939, "bond_order": 0.48, "charge": -0.92, "hydrogen_bonds_accepted": 0, "angle_from_the_leaving_atom": 155}, {"atoms": "Si3–N6", "group": "NH(Si)", "length_ang": 1.764, "bond_order": 0.72, "charge": -1.18, "hydrogen_bonds_accepted": 0, "angle_from_the_leaving_atom": 90}, {"atoms": "Si3–F9", "group": "FH", "length_ang": 2.585, "bond_order": 0.09, "charge": -0.56, "hydrogen_bonds_accepted": 0, "angle_from_the_leaving_atom": 80}, {"atoms": "Si3–O14", "group": "O(P)", "length_ang": 1.72, "bond_order": 0.6, "charge": -0.97, "hydrogen_bonds_accepted": 0, "angle_from_the_leaving_atom": 84}], "other_changing_bonds": [{"atoms": "F9–H35", "length_ang": 1.06, "bond_order": 0.49}, {"atoms": "O12–H39", "length_ang": 1.568, "bond_order": 0.17}, {"atoms": "O17–H35", "length_ang": 1.315, "bond_order": 0.33}]}, {"point": "intermediate 3", "what": "an adduct", "molecules": "Si₄H₁₈PN₄O₄F + 3 H₂O", "free_energy_at_25_C_kJ_per_mol": {"ωB97M-V": -58.3, "PBE0-D3(BJ)": -48.9, "r²SCAN-D4": -57.0, "LC-ωPBE-D3(BJ)": -61.1, "ωB97M-V in C-PCM": -42.3}, "energy_without_thermal_terms_by_ωB97M-V_kJ_per_mol": -153.9, "centre": "Si3", "centre's_charge": 1.73, "centre's_neighbours": [{"atoms": "Si3–N8", "group": "NH₃, which leaves", "length_ang": 1.979, "bond_order": 0.44, "charge": -0.74, "hydrogen_bonds_accepted": 0}, {"atoms": "Si3–N2", "group": "NH(Si)", "length_ang": 1.787, "bond_order": 0.65, "charge": -1.18, "hydrogen_bonds_accepted": 0, "angle_from_the_leaving_atom": 93}, {"atoms": "Si3–N4", "group": "NH₂(Si)", "length_ang": 1.982, "bond_order": 0.43, "charge": -0.91, "hydrogen_bonds_accepted": 0, "angle_from_the_leaving_atom": 171}, {"atoms": "Si3–N6", "group": "NH(Si)", "length_ang": 1.787, "bond_order": 0.66, "charge": -1.19, "hydrogen_bonds_accepted": 0, "angle_from_the_leaving_atom": 92}, {"atoms": "Si3–F9", "group": "F", "length_ang": 1.75, "bond_order": 0.45, "charge": -0.6, "hydrogen_bonds_accepted": 1, "angle_from_the_leaving_atom": 87}, {"atoms": "Si3–O14", "group": "O(P)", "length_ang": 1.817, "bond_order": 0.47, "charge": -0.96, "hydrogen_bonds_accepted": 0, "angle_from_the_leaving_atom": 87}]}, {"point": "saddle 4", "what": "Between the two ends of its descents, Si3–O14 breaks.", "unstable_mode_per_cm": "48i", "that_mode_mostly_changes": ["Si3–O14"], "free_energy_at_25_C_kJ_per_mol": {"ωB97M-V": -15.0, "PBE0-D3(BJ)": -6.1, "r²SCAN-D4": -13.8, "LC-ωPBE-D3(BJ)": -17.1, "ωB97M-V in C-PCM": 0.1}, "energy_without_thermal_terms_by_ωB97M-V_kJ_per_mol": -102.1, "centre": "Si3", "centre's_charge": 1.75, "centre's_neighbours": [{"atoms": "Si3–N8", "group": "NH₃, which leaves", "length_ang": 1.938, "bond_order": 0.48, "charge": -0.74, "hydrogen_bonds_accepted": 0}, {"atoms": "Si3–N2", "group": "NH(Si)", "length_ang": 1.76, "bond_order": 0.71, "charge": -1.17, "hydrogen_bonds_accepted": 0, "angle_from_the_leaving_atom": 92}, {"atoms": "Si3–N4", "group": "NH₂(Si)", "length_ang": 1.962, "bond_order": 0.46, "charge": -0.92, "hydrogen_bonds_accepted": 0, "angle_from_the_leaving_atom": 165}, {"atoms": "Si3–N6", "group": "NH(Si)", "length_ang": 1.747, "bond_order": 0.71, "charge": -1.2, "hydrogen_bonds_accepted": 0, "angle_from_the_leaving_atom": 97}, {"atoms": "Si3–F9", "group": "F", "length_ang": 1.685, "bond_order": 0.53, "charge": -0.6, "hydrogen_bonds_accepted": 0, "angle_from_the_leaving_atom": 85}, {"atoms": "Si3–O14", "group": "O(P)", "length_ang": 2.374, "bond_order": 0.19, "charge": -0.99, "hydrogen_bonds_accepted": 1, "angle_from_the_leaving_atom": 81}]}, {"point": "intermediate 4", "what": "an adduct", "molecules": "Si₄H₁₆N₄F⁺ + H₂PO₄⁻ + 3 H₂O", "free_energy_at_25_C_kJ_per_mol": {"ωB97M-V": -56.2, "PBE0-D3(BJ)": -53.3, "r²SCAN-D4": -59.4, "LC-ωPBE-D3(BJ)": -57.0, "ωB97M-V in C-PCM": -44.1}, "energy_without_thermal_terms_by_ωB97M-V_kJ_per_mol": -145.7, "centre": "Si3", "centre's_charge": 1.76, "centre's_neighbours": [{"atoms": "Si3–N8", "group": "NH₃, which leaves", "length_ang": 1.971, "bond_order": 0.46, "charge": -0.77, "hydrogen_bonds_accepted": 0}, {"atoms": "Si3–N2", "group": "NH₂(Si)", "length_ang": 1.857, "bond_order": 0.54, "charge": -0.96, "hydrogen_bonds_accepted": 0, "angle_from_the_leaving_atom": 88}, {"atoms": "Si3–N4", "group": "NH(Si)", "length_ang": 1.719, "bond_order": 0.81, "charge": -1.17, "hydrogen_bonds_accepted": 0, "angle_from_the_leaving_atom": 91}, {"atoms": "Si3–N6", "group": "NH(Si)", "length_ang": 1.718, "bond_order": 0.81, "charge": -1.17, "hydrogen_bonds_accepted": 0, "angle_from_the_leaving_atom": 91}, {"atoms": "Si3–F9", "group": "F", "length_ang": 1.729, "bond_order": 0.45, "charge": -0.6, "hydrogen_bonds_accepted": 0, "angle_from_the_leaving_atom": 177}]}, {"point": "saddle 5", "what": "Between the two ends of its descents, H33 moves from N2 to O10.", "unstable_mode_per_cm": "707i", "that_mode_mostly_changes": ["N2–H33", "O10–H33"], "free_energy_at_25_C_kJ_per_mol": {"ωB97M-V": -41.4, "PBE0-D3(BJ)": -43.6, "r²SCAN-D4": -52.2, "LC-ωPBE-D3(BJ)": -42.9, "ωB97M-V in C-PCM": -27.1}, "energy_without_thermal_terms_by_ωB97M-V_kJ_per_mol": -124.2, "centre": "Si3", "centre's_charge": 1.75, "centre's_neighbours": [{"atoms": "Si3–N8", "group": "NH₃, which leaves", "length_ang": 1.986, "bond_order": 0.44, "charge": -0.76, "hydrogen_bonds_accepted": 0}, {"atoms": "Si3–N2", "group": "NH(Si)", "length_ang": 1.804, "bond_order": 0.62, "charge": -1.09, "hydrogen_bonds_accepted": 1, "angle_from_the_leaving_atom": 89}, {"atoms": "Si3–N4", "group": "NH(Si)", "length_ang": 1.729, "bond_order": 0.78, "charge": -1.17, "hydrogen_bonds_accepted": 0, "angle_from_the_leaving_atom": 90}, {"atoms": "Si3–N6", "group": "NH(Si)", "length_ang": 1.727, "bond_order": 0.78, "charge": -1.18, "hydrogen_bonds_accepted": 0, "angle_from_the_leaving_atom": 91}, {"atoms": "Si3–F9", "group": "F", "length_ang": 1.738, "bond_order": 0.44, "charge": -0.61, "hydrogen_bonds_accepted": 0, "angle_from_the_leaving_atom": 179}], "other_changing_bonds": [{"atoms": "N2–H33", "length_ang": 1.38, "bond_order": 0.34}, {"atoms": "O10–H33", "length_ang": 1.148, "bond_order": 0.49}]}, {"point": "intermediate 5", "what": "an adduct", "molecules": "Si₄H₁₅N₄F + H₃PO₄ + 3 H₂O", "free_energy_at_25_C_kJ_per_mol": {"ωB97M-V": -41.7, "PBE0-D3(BJ)": -40.8, "r²SCAN-D4": -48.2, "LC-ωPBE-D3(BJ)": -40.7, "ωB97M-V in C-PCM": -28.2}, "energy_without_thermal_terms_by_ωB97M-V_kJ_per_mol": -129.8, "centre": "Si3", "centre's_charge": 1.75, "centre's_neighbours": [{"atoms": "Si3–N8", "group": "NH₃, which leaves", "length_ang": 1.991, "bond_order": 0.44, "charge": -0.76, "hydrogen_bonds_accepted": 0}, {"atoms": "Si3–N2", "group": "NH(Si)", "length_ang": 1.779, "bond_order": 0.67, "charge": -1.14, "hydrogen_bonds_accepted": 1, "angle_from_the_leaving_atom": 89}, {"atoms": "Si3–N4", "group": "NH(Si)", "length_ang": 1.735, "bond_order": 0.77, "charge": -1.17, "hydrogen_bonds_accepted": 0, "angle_from_the_leaving_atom": 90}, {"atoms": "Si3–N6", "group": "NH(Si)", "length_ang": 1.732, "bond_order": 0.76, "charge": -1.18, "hydrogen_bonds_accepted": 0, "angle_from_the_leaving_atom": 90}, {"atoms": "Si3–F9", "group": "F", "length_ang": 1.742, "bond_order": 0.44, "charge": -0.61, "hydrogen_bonds_accepted": 0, "angle_from_the_leaving_atom": 179}]}, {"point": "saddle 6", "what": "Between the two ends of its descents, Si3–N8 breaks.", "unstable_mode_per_cm": "94i", "that_mode_mostly_changes": ["Si3–N8"], "free_energy_at_25_C_kJ_per_mol": {"ωB97M-V": -20.7, "PBE0-D3(BJ)": -18.6, "r²SCAN-D4": -25.7, "LC-ωPBE-D3(BJ)": -16.3, "ωB97M-V in C-PCM": -15.9}, "energy_without_thermal_terms_by_ωB97M-V_kJ_per_mol": -92.0, "centre": "Si3", "centre's_charge": 1.81, "centre's_neighbours": [{"atoms": "Si3–N8", "group": "NH₃, which leaves", "length_ang": 2.829, "bond_order": 0.1, "charge": -0.85, "hydrogen_bonds_accepted": 0}, {"atoms": "Si3–N2", "group": "NH(Si)", "length_ang": 1.716, "bond_order": 0.78, "charge": -1.18, "hydrogen_bonds_accepted": 1, "angle_from_the_leaving_atom": 82}, {"atoms": "Si3–N4", "group": "NH(Si)", "length_ang": 1.705, "bond_order": 0.8, "charge": -1.18, "hydrogen_bonds_accepted": 0, "angle_from_the_leaving_atom": 78}, {"atoms": "Si3–N6", "group": "NH(Si)", "length_ang": 1.735, "bond_order": 0.75, "charge": -1.15, "hydrogen_bonds_accepted": 1, "angle_from_the_leaving_atom": 78}, {"atoms": "Si3–F9", "group": "F", "length_ang": 1.651, "bond_order": 0.56, "charge": -0.59, "hydrogen_bonds_accepted": 0, "angle_from_the_leaving_atom": 173}]}, {"point": "the products' complex", "molecules": "Si₄H₁₂N₃F + H₂PO₄⁻ + NH₄⁺ + 3 H₂O", "free_energy_at_25_C_kJ_per_mol": {"ωB97M-V": -79.2, "PBE0-D3(BJ)": -82.4, "r²SCAN-D4": -86.9, "LC-ωPBE-D3(BJ)": -78.1, "ωB97M-V in C-PCM": -69.9}, "energy_without_thermal_terms_by_ωB97M-V_kJ_per_mol": -152.3, "centre": "Si3", "centre's_charge": 1.82, "centre's_neighbours": [{"atoms": "Si3–N8", "group": "NH₄, which leaves", "length_ang": 3.714, "bond_order": 0, "charge": -0.61, "hydrogen_bonds_accepted": 0}, {"atoms": "Si3–N2", "group": "NH(Si)", "length_ang": 1.695, "bond_order": 0.83, "charge": -1.19, "hydrogen_bonds_accepted": 0}, {"atoms": "Si3–N4", "group": "NH(Si)", "length_ang": 1.709, "bond_order": 0.79, "charge": -1.19, "hydrogen_bonds_accepted": 1}, {"atoms": "Si3–N6", "group": "NH(Si)", "length_ang": 1.701, "bond_order": 0.8, "charge": -1.19, "hydrogen_bonds_accepted": 0}, {"atoms": "Si3–F9", "group": "F", "length_ang": 1.646, "bond_order": 0.57, "charge": -0.58, "hydrogen_bonds_accepted": 1}]}], "barrier": {"at_25_C_kJ_per_mol": {"ωB97M-V": 67.8, "PBE0-D3(BJ)": 70.1, "r²SCAN-D4": 68.1, "LC-ωPBE-D3(BJ)": 73.5, "ωB97M-V in C-PCM": 68.3}, "range_over_the_methods_kJ_per_mol": 5.7, "that_range_as_percent_of_ωB97M-V's_barrier": 8, "by_ωB97M-V_it_runs": "from intermediate 6, a side well that is reached more easily than that top, to saddle 4", "its_parts_by_ωB97M-V_kJ_per_mol": {"energy_in_a_vacuum": 79.2, "the_continuum": 0.4, "zero_point_energy": -8.9, "thermal_enthalpy": 1.1, "minus_T_times_entropy": -4.0}, "the_same_rise_by_the_structures'_B3LYP-D4_kJ_per_mol": 71.2}, "rates": [{"celsius": 25, "barrier_by_ωB97M-V_kJ_per_mol": 67.8, "log10_of_the_rate_per_second_with_1_mol_per_L_of_etchant_with_its_parts_together": {"ωB97M-V": 0.9, "PBE0-D3(BJ)": 0.5, "r²SCAN-D4": 0.9, "LC-ωPBE-D3(BJ)": -0.1, "ωB97M-V in C-PCM": 0.8}}, {"celsius": 80, "barrier_by_ωB97M-V_kJ_per_mol": 67.3, "log10_of_the_rate_per_second_with_1_mol_per_L_of_etchant_with_its_parts_together": {"ωB97M-V": 2.9, "PBE0-D3(BJ)": 2.6, "r²SCAN-D4": 2.9, "LC-ωPBE-D3(BJ)": 2.2, "ωB97M-V in C-PCM": 2.8}}, {"celsius": 160, "barrier_by_ωB97M-V_kJ_per_mol": 66.7, "log10_of_the_rate_per_second_with_1_mol_per_L_of_etchant_with_its_parts_together": {"ωB97M-V": 4.9, "PBE0-D3(BJ)": 4.6, "r²SCAN-D4": 4.9, "LC-ωPBE-D3(BJ)": 4.3, "ωB97M-V in C-PCM": 4.8}}], "other_minima": [{"point": "intermediate 6", "what": "an adduct", "molecules": "Si₄H₁₈PN₄O₄F + 3 H₂O", "free_energy_at_25_C_kJ_per_mol": {"ωB97M-V": -82.7, "PBE0-D3(BJ)": -76.2, "r²SCAN-D4": -81.9, "LC-ωPBE-D3(BJ)": -89.8, "ωB97M-V in C-PCM": -68.3}, "energy_without_thermal_terms_by_ωB97M-V_kJ_per_mol": -181.7, "centre": "Si3", "centre's_charge": 1.75, "centre's_neighbours": [{"atoms": "Si3–N8", "group": "NH₃, which leaves", "length_ang": 1.957, "bond_order": 0.47, "charge": -0.75, "hydrogen_bonds_accepted": 0}, {"atoms": "Si3–N2", "group": "NH(Si)", "length_ang": 1.78, "bond_order": 0.66, "charge": -1.18, "hydrogen_bonds_accepted": 0, "angle_from_the_leaving_atom": 93}, {"atoms": "Si3–N4", "group": "NH₂(Si)", "length_ang": 1.954, "bond_order": 0.46, "charge": -0.93, "hydrogen_bonds_accepted": 0, "angle_from_the_leaving_atom": 173}, {"atoms": "Si3–N6", "group": "NH₂(Si)", "length_ang": 1.984, "bond_order": 0.46, "charge": -0.93, "hydrogen_bonds_accepted": 0, "angle_from_the_leaving_atom": 87}, {"atoms": "Si3–F9", "group": "F", "length_ang": 1.71, "bond_order": 0.48, "charge": -0.61, "hydrogen_bonds_accepted": 0, "angle_from_the_leaving_atom": 88}, {"atoms": "Si3–O14", "group": "O(P)", "length_ang": 1.738, "bond_order": 0.56, "charge": -0.99, "hydrogen_bonds_accepted": 0, "angle_from_the_leaving_atom": 94}]}], "ways_into_side_wells": [{"from": "intermediate 3", "to": "intermediate 6", "point": "saddle 7", "what": "Between the two ends of its descents, H26 moves from O17 to N6 and H39 moves from O12 to O17.", "unstable_mode_per_cm": "771i", "that_mode_mostly_changes": ["O12–H39", "O17–H39", "N6–H26"], "free_energy_at_25_C_kJ_per_mol": {"ωB97M-V": -33.2, "PBE0-D3(BJ)": -35.0, "r²SCAN-D4": -45.9, "LC-ωPBE-D3(BJ)": -44.3, "ωB97M-V in C-PCM": -12.8}, "energy_without_thermal_terms_by_ωB97M-V_kJ_per_mol": -116.5, "centre": "Si3", "centre's_charge": 1.73, "centre's_neighbours": [{"atoms": "Si3–N8", "group": "NH₃, which leaves", "length_ang": 1.969, "bond_order": 0.46, "charge": -0.75, "hydrogen_bonds_accepted": 0}, {"atoms": "Si3–N2", "group": "NH(Si)", "length_ang": 1.799, "bond_order": 0.64, "charge": -1.17, "hydrogen_bonds_accepted": 0, "angle_from_the_leaving_atom": 92}, {"atoms": "Si3–N4", "group": "NH₂(Si)", "length_ang": 1.986, "bond_order": 0.43, "charge": -0.92, "hydrogen_bonds_accepted": 0, "angle_from_the_leaving_atom": 177}, {"atoms": "Si3–N6", "group": "NH(Si)", "length_ang": 1.874, "bond_order": 0.58, "charge": -1.09, "hydrogen_bonds_accepted": 1, "angle_from_the_leaving_atom": 89}, {"atoms": "Si3–F9", "group": "F", "length_ang": 1.729, "bond_order": 0.46, "charge": -0.62, "hydrogen_bonds_accepted": 0, "angle_from_the_leaving_atom": 89}, {"atoms": "Si3–O14", "group": "O(P)", "length_ang": 1.762, "bond_order": 0.53, "charge": -0.99, "hydrogen_bonds_accepted": 0, "angle_from_the_leaving_atom": 95}], "other_changing_bonds": [{"atoms": "N6–H26", "length_ang": 1.481, "bond_order": 0.28}, {"atoms": "O12–H39", "length_ang": 1.255, "bond_order": 0.38}, {"atoms": "O17–H26", "length_ang": 1.099, "bond_order": 0.56}, {"atoms": "O17–H39", "length_ang": 1.165, "bond_order": 0.46}]}], "net_reaction": {"about": "That bond's reaction with the neutral reagent, between separate molecules in the continuum with no explicit water, each at 1 mol/L but for water, which is pure. Against eight measured equilibria, ωB97M-V's net reactions are 28 kJ/mol (109%) too favourable for the four in which HF replaces a borate's OH, and 6 (47%) off on average for the rest. Against the NBS tables (Wagman et al., J. Phys. Chem. Ref. Data 11, Suppl. 2, 1982), ωB97M-V in SMD hydrates a lone HF 14 kJ/mol (43%) too weakly, and a water 4 kJ/mol (16%) too strongly, which by itself makes the side with HF too high.", "smiles": "F + N[Si](N[SiH3])(N[SiH3])N[SiH3] >> F[Si](N[SiH3])(N[SiH3])N[SiH3] + N", "free_energy_at_25_C_kJ_per_mol": {"ωB97M-V": -90.6, "PBE0-D3(BJ)": -86.0, "r²SCAN-D4": -94.6, "LC-ωPBE-D3(BJ)": -86.3, "CCSD(T)": -90.5, "ωB97M-V in C-PCM": -92.6}, "energy_without_thermal_terms_by_ωB97M-V_kJ_per_mol": -89.8}, "other_saddles_or_held_points": {"about": "These are the structures' own B3LYP-D4 energies, with no thermal terms, above the reactants' complex. None is on the paths above.", "list": [{"between": ["the reactants' complex", "intermediate 5"], "is_a_saddle": true, "energy_kJ_per_mol": 34.8, "changing_bonds_ang": ["Si–F 2.40", "F–H 1.19", "O–H 1.56", "O–H 1.02", "O–H 1.17"]}, {"between": ["the reactants' complex", "intermediate 2"], "is_a_saddle": true, "energy_kJ_per_mol": 48.5, "changing_bonds_ang": ["Si–O 2.24", "N–H 1.20", "F–H 1.24"]}, {"between": ["the reactants' complex", "intermediate 4"], "is_a_saddle": true, "energy_kJ_per_mol": 48.7, "changing_bonds_ang": ["Si–F 2.69", "F–H 1.60"]}]}, "starts_in_the_search": 9090, "series": ["Si–NH₂, with NH₂ or NHSiH₃ on the centre, in which what changes is the number of NHSiH₃ groups on the centre", "Si(NHSiH₃)₃–NH₂ with each etchant"], "structures_ang": {"the separate cluster": ["N -1.683 1.967 0.838", "Si -0.598 0.756 0.290", "N 0.693 1.296 -0.725", "Si 1.184 0.576 -2.216", "N 0.126 0.011 1.661", "Si 1.791 -0.418 1.836", "N -1.451 -0.433 -0.621", "Si -1.485 -2.130 -0.303", "H -1.323 2.717 1.427", "H -2.371 2.342 0.186", "H 1.184 2.150 -0.459", "H 2.419 1.266 -2.667", "H 1.474 -0.873 -2.068", "H 0.166 0.707 -3.294", "H -0.473 -0.176 2.466", "H 2.691 0.764 1.925", "H 2.274 -1.250 0.705", "H 1.926 -1.196 3.094", "H -2.026 -0.116 -1.403", "H -2.265 -2.776 -1.390", "H -2.129 -2.464 0.996", "H -0.123 -2.722 -0.276"], "the reactants' complex": ["Si -1.490 -2.985 -0.226", "N -1.902 -1.595 0.733", "Si -0.923 -0.336 1.320", "N -0.988 -0.246 3.015", "Si -1.615 -1.450 4.102", "N 0.680 -0.412 0.746", "Si 2.004 -1.123 1.635", "N -1.634 1.213 0.663", "F 2.695 -1.258 -3.080", "O 1.066 2.138 -2.376", "P 0.057 0.940 -2.658", "O 0.694 -0.364 -2.171", "O -0.058 0.942 -4.234", "O -1.296 1.202 -2.069", "O 2.124 0.045 -5.410", "O -0.370 3.665 1.555", "O 1.643 2.335 0.177", "H -0.037 -3.232 -0.101", "H -1.823 -2.799 -1.661", "H -2.248 -4.159 0.273", "H -2.903 -1.502 0.926", "H -0.591 0.584 3.461", "H -0.979 -2.770 3.869", "H -3.082 -1.623 3.949", "H -1.318 -0.992 5.480", "H 0.771 -0.481 -0.283", "H 2.399 -0.241 2.758", "H 1.663 -2.455 2.194", "H 3.135 -1.264 0.688", "H -1.525 1.258 -0.387", "H -1.200 2.076 1.050", "H -2.640 1.282 0.859", "H 2.469 -0.518 -4.682", "H 1.813 -0.853 -2.663", "H 0.762 0.612 -4.723", "H 1.935 -0.566 -6.139", "H -0.750 4.484 1.199", "H 1.003 2.919 0.642", "H -0.219 3.841 2.497", "H 1.382 1.434 0.466", "H 1.294 2.254 -1.396"], "saddle 1": ["Si 2.940 -0.312 -0.223", "N 1.931 -1.230 0.849", "Si 0.253 -1.259 1.163", "N -0.453 -0.135 2.235", "Si -1.887 -0.212 3.194", "N -0.806 -1.968 0.021", "Si -2.415 -1.550 -0.447", "N 0.340 -2.754 2.366", "F 2.382 3.010 2.461", "O 0.329 2.573 1.251", "P 0.141 2.070 -0.160", "O -1.355 2.426 -0.546", "O 1.080 2.926 -1.105", "O 0.399 0.591 -0.373", "O -2.142 1.507 -2.882", "O 1.540 1.965 -3.503", "O -0.012 -0.184 -2.912", "H 3.088 1.120 0.121", "H 4.288 -0.925 -0.038", "H 2.606 -0.453 -1.656", "H 2.474 -1.890 1.406", "H -0.083 0.817 2.134", "H -2.484 -1.559 3.009", "H -2.872 0.822 2.788", "H -1.603 -0.016 4.640", "H -0.451 -2.834 -0.393", "H -3.410 -2.533 0.063", "H -2.559 -1.518 -1.923", "H -2.744 -0.223 0.116", "H -0.589 -3.039 2.695", "H 0.745 -3.589 1.924", "H 0.903 -2.562 3.204", "H 1.550 2.813 1.931", "H -1.677 2.067 -1.433", "H 1.267 2.548 -2.025", "H -1.479 0.788 -3.024", "H -3.000 1.060 -2.828", "H 2.478 1.744 -3.614", "H 1.072 1.096 -3.450", "H 0.153 -0.065 -1.941", "H 0.062 -1.131 -3.097"], "intermediate 1": ["Si 3.126 -0.080 0.039", "N 1.906 -1.066 0.769", "Si 0.202 -0.794 0.840", "N -0.628 0.027 2.123", "Si -1.364 -0.415 3.621", "N -0.814 -1.548 -0.393", "Si -2.542 -1.324 -0.439", "N 0.082 -2.561 1.928", "F 1.739 2.787 2.919", "O 0.101 2.921 1.114", "P 0.080 2.216 -0.209", "O -1.356 2.409 -0.814", "O 1.120 2.864 -1.188", "O 0.414 0.718 -0.137", "O -1.819 1.400 -3.149", "O 1.576 1.545 -3.354", "O -0.021 -0.623 -2.928", "H 3.186 1.298 0.583", "H 4.423 -0.743 0.347", "H 3.013 0.016 -1.436", "H 2.282 -1.887 1.238", "H -0.611 1.043 2.022", "H -2.359 -1.503 3.441", "H -2.042 0.788 4.161", "H -0.386 -0.902 4.634", "H -0.573 -2.529 -0.559", "H -3.243 -1.994 0.689", "H -3.059 -1.906 -1.703", "H -2.856 0.117 -0.388", "H -0.873 -2.859 2.145", "H 0.485 -3.329 1.382", "H 0.601 -2.551 2.813", "H 1.090 2.821 2.164", "H -1.539 2.003 -1.732", "H 1.310 2.348 -2.051", "H -1.233 0.602 -3.177", "H -2.725 1.058 -3.202", "H 2.511 1.288 -3.363", "H 1.079 0.699 -3.227", "H -0.238 -0.954 -2.011", "H -0.046 -1.397 -3.509"], "saddle 2": ["Si -2.527 1.741 -2.300", "N -1.832 0.167 -2.099", "Si -0.759 -0.376 -0.863", "N 0.999 -0.284 -1.254", "Si 1.487 0.269 -2.859", "N -1.218 -1.057 0.655", "Si -2.151 -0.323 1.917", "N -0.782 -2.225 -1.656", "F 2.853 -1.683 1.773", "O -0.020 2.759 1.835", "P 0.280 2.273 0.461", "O 1.649 1.549 0.328", "O 0.300 3.578 -0.468", "O -0.772 1.313 -0.157", "O 1.278 1.575 3.883", "O 1.308 -1.047 3.492", "O 1.752 -3.056 -0.313", "H -1.522 2.795 -2.581", "H -3.353 2.187 -1.152", "H -3.418 1.643 -3.488", "H -2.168 -0.519 -2.772", "H 1.466 -1.174 -1.017", "H 0.883 -0.555 -3.934", "H 2.963 0.177 -2.937", "H 1.053 1.676 -2.998", "H -1.207 -2.073 0.725", "H -2.767 -1.437 2.685", "H -3.240 0.533 1.382", "H -1.361 0.493 2.864", "H -0.573 -2.240 -2.659", "H -1.688 -2.689 -1.542", "H -0.070 -2.816 -1.204", "H 2.195 -1.398 2.519", "H 1.493 0.663 -0.371", "H 0.404 3.401 -1.419", "H 0.781 2.020 3.147", "H 0.792 1.800 4.690", "H 1.286 -0.054 3.647", "H 1.566 -1.444 4.338", "H 2.173 -2.639 0.469", "H 2.468 -3.521 -0.770"], "intermediate 2": ["Si -2.791 2.118 -1.463", "N -2.339 0.443 -1.461", "Si -1.134 -0.326 -0.504", "N 0.488 -0.582 -1.380", "Si 0.590 -0.007 -3.095", "N -1.309 -1.051 1.043", "Si -1.278 -0.341 2.625", "N -1.669 -2.100 -1.320", "F 2.090 -2.478 1.747", "O 0.694 2.565 1.883", "P 0.686 2.076 0.469", "O 1.899 1.294 -0.004", "O 0.534 3.400 -0.435", "O -0.599 1.225 0.153", "O 3.058 -0.322 1.736", "O 2.374 1.426 3.678", "O 1.009 -3.263 -0.594", "H -1.749 2.997 -2.045", "H -3.142 2.639 -0.119", "H -3.998 2.213 -2.326", "H -2.953 -0.145 -2.022", "H 0.791 -1.577 -1.283", "H -0.432 -0.731 -3.874", "H 1.954 -0.325 -3.564", "H 0.350 1.447 -3.062", "H -1.586 -2.030 1.069", "H -1.881 -1.347 3.537", "H -2.076 0.906 2.707", "H 0.090 -0.055 3.109", "H -1.715 -2.100 -2.343", "H -2.598 -2.389 -0.996", "H -1.011 -2.847 -1.059", "H 2.513 -1.480 1.753", "H 1.206 -0.021 -0.853", "H 0.490 3.227 -1.390", "H 2.640 0.242 1.021", "H 2.874 0.202 2.562", "H 1.758 1.890 3.050", "H 3.090 2.057 3.845", "H 1.435 -3.032 0.264", "H 1.649 -3.822 -1.060"], "saddle 3": ["Si -2.213 2.171 -0.785", "N -1.633 0.657 -1.377", "Si -0.072 -0.052 -1.146", "N -0.376 -1.378 0.237", "Si -2.110 -1.659 0.649", "N -0.053 -1.319 -2.373", "Si 0.812 -2.787 -2.610", "N 1.018 1.088 -2.318", "F 2.256 -1.100 -0.739", "O 0.336 2.345 2.206", "P 1.189 1.224 1.470", "O 2.556 1.821 1.244", "O 1.137 -0.082 2.232", "O 0.463 1.025 0.084", "O -1.874 1.556 3.411", "O -0.742 -0.845 3.979", "O 4.010 0.458 -0.384", "H -3.493 2.457 -1.482", "H -1.270 3.287 -1.059", "H -2.476 2.165 0.674", "H -2.228 0.207 -2.071", "H 0.050 -2.273 -0.033", "H -2.832 -2.018 -0.584", "H -2.130 -2.797 1.596", "H -2.636 -0.445 1.292", "H -0.430 -0.966 -3.256", "H 2.195 -2.651 -3.140", "H 0.059 -3.608 -3.597", "H 0.883 -3.543 -1.332", "H 2.002 0.802 -2.305", "H 0.147 -1.088 1.092", "H 0.996 2.071 -2.034", "H -0.528 2.039 2.623", "H -2.567 1.409 2.748", "H 3.069 -0.430 -0.618", "H 0.011 -0.588 3.383", "H -1.586 0.649 3.690", "H -0.363 -0.895 4.869", "H 3.517 1.082 0.250", "H 0.717 1.041 -3.296", "H 4.191 0.968 -1.190"], "intermediate 3": ["Si -2.183 1.993 -0.600", "N -1.574 0.529 -1.257", "Si 0.026 -0.211 -0.961", "N -0.665 -1.514 0.363", "Si -2.444 -1.753 0.378", "N -0.067 -1.395 -2.296", "Si 1.093 -2.576 -2.726", "N 0.973 1.111 -2.089", "F 1.604 -0.851 -0.557", "O 0.430 2.611 2.287", "P 1.133 1.585 1.463", "O 2.392 2.233 0.775", "O 1.751 0.409 2.328", "O 0.199 0.968 0.412", "O -1.641 1.402 3.633", "O -0.295 -0.928 3.307", "O 3.929 0.482 -0.412", "H -3.455 2.297 -1.317", "H -1.294 3.175 -0.786", "H -2.513 1.927 0.847", "H -2.068 0.213 -2.088", "H -0.199 -2.408 0.173", "H -2.940 -2.024 -0.983", "H -2.680 -2.959 1.213", "H -3.088 -0.599 1.028", "H -0.906 -1.384 -2.870", "H 2.418 -2.017 -3.119", "H 0.572 -3.337 -3.896", "H 1.369 -3.568 -1.646", "H 1.919 0.814 -2.344", "H -0.377 -1.272 1.322", "H 1.059 2.034 -1.658", "H -0.943 1.920 3.161", "H -2.402 1.417 3.031", "H 3.200 -0.157 -0.567", "H 1.047 -0.164 2.766", "H -0.876 -0.153 3.526", "H -0.203 -1.446 4.120", "H 3.022 1.600 0.298", "H 0.459 1.237 -2.964", "H 4.220 0.757 -1.295"], "saddle 4": ["Si -1.775 1.760 -0.483", "N -1.615 0.051 -0.608", "Si -0.230 -1.005 -0.859", "N -0.488 -1.873 0.882", "Si 0.643 -3.191 1.355", "N -0.962 -2.261 -1.828", "Si -2.503 -2.225 -2.587", "N 0.419 0.065 -2.338", "F 1.332 -1.636 -0.808", "O 0.232 0.114 2.759", "P 1.155 0.881 1.856", "O 1.089 2.407 2.237", "O 2.694 0.541 2.200", "O 0.939 0.655 0.373", "O -2.443 0.533 3.183", "O 2.338 4.064 0.655", "O 2.490 2.124 -1.244", "H -3.169 2.128 -0.857", "H -0.847 2.435 -1.420", "H -1.549 2.324 0.874", "H -2.395 -0.429 -0.154", "H -0.444 -1.151 1.629", "H 1.941 -2.580 1.698", "H 0.062 -3.841 2.554", "H 0.740 -4.170 0.257", "H -0.390 -3.079 -2.029", "H -3.632 -2.131 -1.621", "H -2.662 -3.490 -3.352", "H -2.667 -1.091 -3.539", "H 1.002 -0.527 -2.936", "H -1.455 -2.218 0.894", "H 0.994 0.882 -2.100", "H -1.479 0.428 3.005", "H -2.668 1.385 2.781", "H 2.017 1.538 -0.598", "H 2.957 -0.359 1.942", "H 2.521 3.461 -0.110", "H 3.209 4.315 1.001", "H 1.593 3.053 1.638", "H -0.351 0.399 -2.925", "H 3.358 1.714 -1.377"], "intermediate 4": ["Si 1.077 -2.026 -1.944", "N 0.958 -0.844 -0.578", "Si -0.231 -1.171 0.810", "N 0.266 -2.381 1.926", "Si -0.154 -4.064 1.894", "N -1.663 -0.222 0.803", "Si -3.180 -0.651 0.088", "N 0.708 0.211 1.854", "F -1.002 -2.368 -0.171", "O 0.708 1.654 -1.792", "P 1.378 2.711 -0.949", "O 0.600 2.874 0.438", "O 1.133 4.090 -1.742", "O 2.826 2.526 -0.613", "O -2.005 3.055 0.191", "O 3.429 0.107 0.492", "O -1.936 1.902 -2.273", "H -0.150 -1.933 -2.753", "H 2.246 -1.574 -2.732", "H 1.319 -3.370 -1.396", "H 1.918 -0.676 -0.196", "H 0.813 -2.103 2.739", "H 0.391 -4.780 0.714", "H -1.621 -4.295 1.927", "H 0.437 -4.669 3.116", "H -2.321 1.018 -2.366", "H -3.729 -1.925 0.614", "H -4.135 0.438 0.416", "H -3.116 -0.767 -1.394", "H 0.309 0.288 2.796", "H 1.709 0.017 1.970", "H 3.295 1.000 0.081", "H 0.741 0.092 -1.015", "H -1.649 0.700 1.234", "H 0.650 1.154 1.436", "H -2.316 3.970 0.112", "H -0.403 2.978 0.353", "H -2.128 2.656 -0.709", "H 1.547 4.864 -1.323", "H 4.243 -0.241 0.099", "H -0.962 1.754 -2.158"], "saddle 5": ["Si 1.728 -2.187 -1.656", "N 1.528 -1.121 -0.254", "Si 0.163 -1.373 0.899", "N 0.268 -2.670 2.039", "Si -0.347 -4.273 1.834", "N -1.157 -0.267 0.775", "Si -2.647 -0.553 -0.043", "N 1.081 -0.163 2.178", "F -0.608 -2.436 -0.240", "O 1.261 1.165 -1.296", "P 1.879 2.447 -0.668", "O 1.380 2.524 0.838", "O 1.225 3.660 -1.440", "O 3.358 2.534 -0.706", "O -1.189 2.863 1.093", "O -1.413 3.425 -1.583", "O -0.937 1.173 -2.967", "H 0.676 -1.897 -2.650", "H 3.050 -1.842 -2.238", "H 1.734 -3.621 -1.294", "H 2.428 -1.013 0.225", "H 0.692 -2.494 2.948", "H 0.300 -5.019 0.725", "H -1.815 -4.318 1.606", "H -0.064 -5.003 3.099", "H -1.495 0.419 -2.719", "H -3.364 -1.754 0.455", "H -3.512 0.633 0.191", "H -2.514 -0.717 -1.518", "H 0.513 -0.013 3.019", "H 1.982 -0.529 2.502", "H -1.949 4.101 -2.026", "H 1.388 0.144 -0.789", "H -1.083 0.661 1.191", "H 1.269 0.770 1.783", "H -1.423 3.626 1.643", "H 0.382 2.669 0.962", "H -1.432 3.115 0.170", "H 0.221 3.641 -1.514", "H -1.431 2.615 -2.160", "H -0.128 1.082 -2.412"], "intermediate 5": ["Si 1.814 -2.240 -1.606", "N 1.567 -1.188 -0.225", "Si 0.198 -1.400 0.892", "N 0.240 -2.676 2.066", "Si -0.397 -4.270 1.872", "N -1.124 -0.290 0.751", "Si -2.606 -0.577 -0.077", "N 1.099 -0.178 2.180", "F -0.574 -2.472 -0.244", "O 1.222 1.191 -1.370", "P 1.864 2.468 -0.703", "O 1.377 2.496 0.798", "O 1.193 3.669 -1.463", "O 3.339 2.530 -0.769", "O -1.162 2.845 1.124", "O -1.429 3.477 -1.533", "O -1.054 1.258 -2.999", "H 0.799 -1.969 -2.649", "H 3.153 -1.901 -2.154", "H 1.809 -3.685 -1.275", "H 2.455 -0.972 0.234", "H 0.647 -2.491 2.980", "H 0.261 -5.049 0.792", "H -1.860 -4.299 1.613", "H -0.155 -4.986 3.154", "H -1.607 0.495 -2.765", "H -3.333 -1.775 0.415", "H -3.474 0.610 0.145", "H -2.465 -0.745 -1.551", "H 0.519 -0.011 3.008", "H 1.991 -0.548 2.522", "H -1.955 4.180 -1.943", "H 1.358 0.280 -0.894", "H -1.053 0.639 1.166", "H 1.300 0.746 1.771", "H -1.371 3.598 1.697", "H 0.377 2.644 0.947", "H -1.429 3.120 0.214", "H 0.182 3.665 -1.505", "H -1.491 2.681 -2.126", "H -0.225 1.131 -2.489"], "saddle 6": ["Si 2.376 -2.220 -0.511", "N 1.255 -0.922 -0.203", "Si -0.204 -1.135 0.675", "N -0.271 -2.588 1.565", "Si -1.230 -3.993 1.226", "N -0.896 0.330 1.294", "Si -2.638 0.552 1.407", "N 1.493 -0.587 2.871", "F -1.350 -1.469 -0.466", "O 0.437 1.207 -2.097", "P 0.582 2.534 -1.429", "O -0.267 2.601 -0.100", "O 0.141 3.765 -2.279", "O 2.060 2.911 -1.069", "O 2.993 1.240 0.668", "O -2.160 3.455 -3.382", "O -2.146 0.771 -2.936", "H 1.751 -3.402 -1.159", "H 3.432 -1.691 -1.408", "H 2.986 -2.662 0.765", "H 2.421 0.451 0.502", "H 0.273 -2.623 2.424", "H -0.972 -4.514 -0.139", "H -2.689 -3.730 1.336", "H -0.857 -5.027 2.222", "H -2.684 0.544 -2.161", "H -3.324 -0.647 1.950", "H -2.871 1.705 2.307", "H -3.187 0.845 0.063", "H 1.137 -0.756 3.816", "H 2.306 -1.195 2.756", "H -2.149 3.623 -4.337", "H 1.120 -0.278 -0.999", "H -0.408 0.643 2.136", "H 1.856 0.369 2.866", "H 3.899 0.943 0.487", "H -0.443 1.715 0.357", "H 2.490 2.276 -0.395", "H -0.772 3.676 -2.742", "H -2.273 2.472 -3.285", "H -1.219 0.809 -2.597"], "the products' complex": ["Si 1.269 2.708 -0.972", "N 0.242 1.501 -0.274", "Si -1.255 0.937 -0.836", "N -1.905 -0.182 0.280", "Si -3.556 -0.738 0.307", "N -2.374 2.133 -1.296", "Si -3.163 2.369 -2.825", "N 1.122 -1.849 -1.455", "F -1.002 0.161 -2.266", "O 2.164 -2.503 2.670", "P 1.142 -1.506 2.200", "O 0.353 -0.981 3.473", "O 0.184 -1.984 1.129", "O 1.860 -0.159 1.689", "O 4.218 -2.964 0.967", "O 3.492 -0.729 -0.355", "O -1.414 0.910 2.923", "H 0.661 3.138 -2.254", "H 1.418 3.895 -0.089", "H 2.628 2.165 -1.225", "H 0.647 0.990 0.519", "H -1.216 -0.883 0.616", "H -4.457 0.355 0.747", "H -3.631 -1.861 1.271", "H -4.027 -1.208 -1.022", "H -2.594 2.831 -0.583", "H -2.215 2.784 -3.891", "H -3.829 1.122 -3.276", "H -4.176 3.435 -2.642", "H 2.036 -1.372 -1.324", "H 0.698 -1.969 -0.495", "H 5.044 -2.947 1.473", "H 1.269 -2.763 -1.894", "H -0.341 -0.275 3.288", "H 0.505 -1.282 -2.048", "H -2.223 0.858 3.455", "H 3.496 -2.840 1.639", "H 3.929 -1.523 0.052", "H 4.198 -0.118 -0.615", "H -1.685 0.648 2.012", "H 2.487 -0.304 0.924"], "intermediate 6": ["Si 0.334 -3.596 -1.291", "N -0.317 -2.199 -0.534", "Si 0.539 -0.694 -0.123", "N 0.022 0.169 -1.797", "Si -1.510 -0.447 -2.528", "N 1.533 0.965 0.321", "Si 3.237 1.145 -0.221", "N 1.230 -1.417 1.560", "F 1.968 -1.250 -0.880", "O -2.588 -1.425 1.681", "P -1.769 -0.039 1.875", "O -2.728 1.118 1.852", "O -0.949 -0.254 3.122", "O -0.834 0.066 0.623", "O -0.197 2.946 -0.967", "O -2.807 2.650 -0.345", "O 1.216 1.426 3.212", "H 1.443 -4.240 -0.529", "H 0.863 -3.312 -2.650", "H -0.753 -4.603 -1.422", "H -1.203 -2.346 -0.053", "H -0.064 1.196 -1.671", "H -1.229 -1.669 -3.302", "H -1.935 0.623 -3.467", "H -2.551 -0.623 -1.505", "H 1.478 1.120 1.349", "H 4.050 0.094 0.421", "H 3.277 1.082 -1.694", "H 3.692 2.479 0.236", "H 2.166 -1.102 1.831", "H 0.784 0.047 -2.476", "H 1.278 -2.437 1.500", "H -3.235 -1.390 0.957", "H -0.076 3.644 -1.626", "H 0.984 1.760 -0.051", "H 0.597 -1.190 2.345", "H -1.168 2.930 -0.752", "H -3.296 3.451 -0.107", "H 0.932 2.342 3.349", "H -2.802 2.090 0.480", "H 0.388 0.888 3.277"], "saddle 7": ["Si 1.688 -2.798 -0.505", "N 0.482 -1.579 -0.435", "Si 0.763 0.192 -0.291", "N 0.323 0.425 -2.214", "Si -0.505 -0.983 -2.984", "N 1.110 2.030 -0.165", "Si 2.743 2.648 -0.264", "N 1.285 0.014 1.599", "F 2.414 -0.073 -0.731", "O -3.381 0.796 0.445", "P -2.038 0.285 1.130", "O -1.787 1.251 2.296", "O -2.166 -1.158 1.526", "O -0.932 0.516 0.060", "O -4.516 -0.889 -1.265", "O -0.128 -2.272 2.886", "O -0.193 3.010 1.829", "H 2.679 -2.757 0.610", "H 2.472 -2.765 -1.767", "H 1.011 -4.123 -0.433", "H -0.402 -1.896 -0.040", "H -0.250 1.265 -2.353", "H 0.456 -2.060 -3.270", "H -0.985 -0.447 -4.288", "H -1.686 -1.393 -2.208", "H 0.423 2.601 1.016", "H 3.566 2.049 0.811", "H 3.406 2.432 -1.575", "H 2.685 4.118 -0.039", "H 1.079 0.820 2.194", "H 1.197 0.626 -2.716", "H 2.296 -0.133 1.661", "H -3.794 0.146 -0.196", "H -5.057 -1.548 -0.802", "H 0.512 2.550 -0.814", "H -0.927 -1.898 2.431", "H -3.826 -1.408 -1.710", "H -0.282 -2.118 3.829", "H -0.970 2.181 2.090", "H 0.849 -0.805 2.054", "H 0.386 3.148 2.597"]}, "run_times": ["search by a learned potential (OrbMol-v2) plus a model of solvation (41 atoms): 861 s on 32 vCPUs (AMD EPYC).", "convergence of saddles, with the descents to their ends, by B3LYP-D4 in C-PCM water, in PySCF, 10 runs (41 atoms): 925 to 3,219 s each on 16 vCPUs (AMD EPYC, Intel Xeon).", "relaxation of the lowest candidates by B3LYP-D4 in C-PCM water, in PySCF, 10 runs (41 atoms): 107 to 1,699 s each on 16 vCPUs (AMD EPYC, Intel Xeon).", "vibrations by B3LYP-D4 in C-PCM water, in PySCF, 30 runs (41 atoms): 940 to 3,637 s each on 32 vCPUs (AMD EPYC, Intel Xeon).", "def2-TZVPD single points in PySCF, in four functionals in SMD water, and in ωB97M-V also in C-PCM and a vacuum, 18 runs (41 atoms): 732 to 1,145 s each on 16 vCPUs (AMD EPYC, Intel Xeon).", "search by a learned potential (OrbMol-v2) plus a model of solvation, 4 runs (19 to 22 atoms): 217 to 689 s each on 16 vCPUs (AMD EPYC, Intel Xeon).", "relaxation of the lowest candidates by B3LYP-D4 in C-PCM water, in PySCF, 4 runs (19 to 22 atoms): 194 to 413 s each on 8 vCPUs (AMD EPYC, Intel Xeon).", "vibrations by B3LYP-D4 in C-PCM water, in PySCF, 4 runs (19 to 22 atoms): 279 to 444 s each on 16 vCPUs (AMD EPYC, Intel Xeon).", "def2-TZVPD single points in PySCF, in four functionals in SMD water, and in ωB97M-V also in C-PCM and a vacuum, 6 runs (2 to 22 atoms): 11 to 429 s each on 4 vCPUs (AMD EPYC).", "search by a learned potential (OrbMol-v2) plus a model of solvation, 2 runs (2 to 4 atoms): 11 to 14 s each on 4 vCPUs (AMD EPYC).", "relaxation of the lowest candidates by B3LYP-D4 in C-PCM water, in PySCF, 2 runs (2 to 4 atoms): 12 to 19 s each on 4 vCPUs (AMD EPYC, Intel Xeon).", "vibrations by B3LYP-D4 in C-PCM water, in PySCF, 2 runs (2 to 4 atoms): 7 to 12 s each on 4 vCPUs (AMD EPYC)."]}